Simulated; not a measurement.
{"material": "amorphous Ge₇Se₅₃Te₄₀", "family": "infrared chalcogenide glasses", "design": {"base": "Se", "second": "Te", "second_percent": 40, "third": "Ge", "third_percent": 7, "fourth": null, "fourth_percent": 0}, "nominal_atomic_percent": {"Ge": 7.0, "Se": 53.0, "Te": 40.0}, "method": "One cell of this glass. A learned potential (a NEP) made a melt of about 100 atoms at 1400 K. The DFT code then cooled it on r²SCAN+rVV10's own forces, from 1200 to 300 K at 14 K/ps under 0.3 GPa, at Γ, with large-core PAW datasets, a cutoff of 300 eV, a smearing of 0.15 eV, steps of 10 fs and a loose convergence of the electrons. It then relaxed the atoms and the volume at 0 K, with its usual datasets. One cell's values scatter about the glass's. The load was chosen to bring six trial glasses near their measured densities when a learned potential cooled them. So fast a quench leaves more disorder than a real glass has, and the composition may really crystallise or unmix. The DFT code calculated the cells in r²SCAN+rVV10 at Γ, without spin. A cell counts as relaxed if no force is over 0.15 eV/Å. A learned potential proposes how the ions follow a strain or a field, and directions in which it slides are pinned. That can leave one cell's modulus a fifth too high. The moduli are Voigt's averages, an upper bound. Neighbours are counted within 0.4 Å of the sum of their covalent radii but not across four-membered rings, and their means are over the atoms. The mean bond length averages each kind of bond's median. The formation energy is from the elements' crystals, in the same build and at the same cutoff but on their own k-meshes, with no correction. The electrons' responses are plain r²SCAN's. ε∞ and the Born charges are by perturbation theory, on a shifted 2×2×2 mesh. The spectrum is the DFT code's, of independent electrons on a 2×2×2 mesh, with the empty bands raised by HSE06's shift. Tauc's line is fitted where α is 100,000 to 400,000 per cm. The index is at 1550 nm, from that spectrum alone. The index leaves out the defects' absorption, below the Tauc gap or under 0.25 eV in r²SCAN. From that cut up to the foot of the range of Tauc's fit, or to 0.2 eV above the cut if that is higher, ε₂ is capped by a curve of Tauc's form, (1 − cut/E)², which is scaled to meet the spectrum there, so that ε₂ falls to zero with no step. That shape is a choice. The cut, and the share of ε₂ that the cap keeps, are the whole glass's. A nearly gapless cell's index can be a fifth from the others'. In plain r²SCAN this cell's gap is 0.67 eV at Γ, but 0.61 eV on the spectrum's mesh, so a gap at Γ overstates its band gap.", "check_against_measurements": "None of these values has been checked against measurements.", "atoms_in_the_cell": {"Ge": 7, "Se": 53, "Te": 40}, "density_g_per_cm3": 5.077, "youngs_modulus_gpa": null, "mean_coordination": 2.3, "mean_bond_length_angstrom": 2.57, "formation_energy_ev_per_atom": 0.046, "static_dielectric_constant": 23.277, "refractive_index": 3.711, "tauc_gap_ev": 0.854, "bulk_modulus_gpa": null, "shear_modulus_gpa": null, "electronic_dielectric_constant": 12.78, "hse06_gap_between_levels_at_gamma_ev": 1.042, "failures": [], "structure_relaxed_by_dft": {"cubic_cell_side_angstrom": 14.743, "positions_angstrom": {"Ge": [[7.838, 6.926, 13.823], [5.387, 12.14, 13.784], [5.15, 6.947, 4.204], [8.896, 11.718, 0.739], [10.053, 4.858, 12.088], [1.028, 9.404, 14.442], [9.033, 2.689, 0.209]], "Se": [[6.785, 13.244, 12.316], [0.99, 4.516, 6.3], [14.111, 11.64, 4.979], [8.45, 5.459, 10.443], [2.271, 3.8, 0.301], [7.291, 1.847, 9.62], [9.071, 12.493, 2.935], [3.188, 6.132, 3.133], [14.624, 10.875, 11.3], [3.578, 2.232, 1.457], [4.247, 8.781, 8.92], [3.285, 9.385, 0.526], [0.69, 11.537, 13.404], [1.781, 11.082, 9.886], [10.065, 6.071, 14.135], [3.756, 0.197, 10.964], [1.347, 0.028, 10.941], [11.377, 13.685, 5.323], [6.601, 5.335, 12.637], [12.879, 0.306, 2.731], [11.157, 12.156, 9.814], [12.146, 8.437, 8.988], [12.974, 1.942, 9.299], [6.908, 7.736, 1.1], [4.238, 6.554, 6.394], [9.69, 2.553, 12.663], [13.406, 5.529, 3.279], [12.128, 13.584, 13.903], [1.019, 6.844, 9.073], [8.177, 9.085, 12.772], [7.608, 10.067, 9.646], [9.955, 1.676, 6.828], [11.108, 1.815, 3.418], [12.677, 10.791, 0.892], [14.26, 6.104, 7.444], [6.934, 3.254, 3.119], [0.343, 0.987, 14.523], [10.069, 8.759, 11.308], [0.123, 7.694, 13.121], [7.932, 2.65, 6.276], [2.536, 10.309, 6.35], [12.191, 8.881, 4.598], [3.473, 3.782, 9.501], [13.587, 4.28, 13.197], [11.333, 12.065, 3.63], [5.806, 12.299, 5.615], [5.012, 4.352, 6.412], [8.817, 0.388, 0.821], [10.15, 7.686, 7.781], [5.681, 9.248, 4.029], [6.566, 11.458, 1.025], [6.097, 0.526, 3.211], [5.046, 7.097, 10.398]], "Te": [[13.692, 6.561, 0.816], [0.049, 9.256, 5.764], [3.224, 10.217, 3.93], [1.273, 13.382, 8.842], [9.381, 13.112, 6.877], [12.801, 10.768, 8.338], [13.84, 3.003, 5.522], [5.151, 1.059, 14.504], [12.791, 1.78, 13.641], [1.56, 4.842, 10.663], [9.46, 13.635, 13.534], [6.657, 14.257, 8.864], [4.424, 9.865, 12.883], [10.41, 9.611, 0.223], [4.623, 13.177, 3.488], [7.496, 5.561, 4.287], [13.923, 0.796, 7.203], [11.273, 10.909, 12.106], [10.301, 5.219, 8.55], [4.187, 2.48, 11.894], [5.223, 10.89, 10.076], [3.414, 2.859, 4.98], [8.97, 7.35, 2.704], [0.002, 1.912, 2.164], [9.875, 1.773, 9.45], [12.616, 14.742, 11.375], [0.773, 12.382, 2.968], [10.902, 3.694, 1.757], [4.08, 0.948, 6.812], [7.081, 9.639, 7.145], [9.507, 10.393, 6.122], [11.543, 6.469, 4.778], [2.942, 7.109, 11.886], [6.792, 0.101, 5.971], [3.396, 13.618, 14.597], [2.257, 14.174, 4.699], [14.319, 9.069, 1.959], [3.369, 6.097, 0.562], [6.718, 3.915, 0.567], [12.373, 4.977, 10.941]]}}, "notes_on_the_results": {"why_null": "Values of youngs_modulus_gpa, bulk_modulus_gpa and shear_modulus_gpa that aren't known to be sound are left out."}, "run_times": ["melt and quench on a learned NEP in LAMMPS, and an anneal on PET-MAD-S 1.6, of which only 4 hot melts are used here, 6 runs (100 atoms): 977 to 1,193 s each on 4 vCPUs (AMD EPYC).", "r²SCAN+rVV10 dynamics in the DFT code, for one of a quench's four stages, 16 runs (100 atoms): 188 to 284 s each on one H100.", "r²SCAN+rVV10 relaxation, 4 runs (100 atoms): 148 to 220 s each on 8 vCPUs (AMD EPYC).", "r²SCAN optical spectrum and HSE06 levels in the DFT code, 4 runs (100 atoms): 137 to 565 s each on 16 vCPUs (AMD EPYC, Intel Xeon).", "r²SCAN+rVV10 elastic constants in the DFT code, with the ions' moves proposed by the learned potential PET-MAD-S 1.6, 4 runs (100 atoms): 246 to 605 s each on 16 vCPUs (AMD EPYC, Intel Xeon).", "r²SCAN response to a field in the DFT code, 4 runs (100 atoms): 22 to 28 s each on one H100.", "r²SCAN+rVV10 force constants in the DFT code, along moves proposed by the learned potential PET-MAD-S 1.6, 4 runs (100 atoms): 118 to 205 s each on 16 vCPUs (AMD EPYC, Intel Xeon)."]}